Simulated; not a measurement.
{"formula": "NiTa2O6", "space_group": "P4_2/mnm", "property": "a magnetic insulator's quasiparticle gap, and each spin's band edges", "method": {"name": "spin-polarised G₀W₀, starting from the crystal as relaxed in r²SCAN+U (U = 2.4 eV on Ni)", "program": "VASP 6.6.1; our DFT code", "settings": {"start": "r²SCAN"}, "as_run": ["G₀W₀ from r²SCAN, by VASP, on its structure and magnetic order from r²SCAN+U, with the screening's full dependence on frequency and without spin–orbit coupling or phonons. The d orbitals of Ni are filled as in the ground state, but neither r²SCAN nor G₀W₀ has a U.", "The shifts are those of like states in self-consistent r²SCAN+U, at the edges' k-points and others near them in energy. That run has a U of 4 eV, starts from the collinear filling of the d orbitals, and tries no other."], "by_quantity": ["band gap, least direct gap: G₀W₀ from r²SCAN", "band gap: G₀W₀ from r²SCAN with spin–orbit coupling"], "spin_orbit_shift_from": {"band gap": "r²SCAN+U"}, "in_general": "One step of many-body perturbation theory corrects each spin's band edges, in the ground state's magnetic order. Multiplets and phonons are left out, as is spin–orbit coupling unless named. Against 15 magnets' measured, mostly optical gaps, G₀W₀ from r²SCAN missed by 0.35 eV on average. From HSE06 it was near for Mn²⁺, and otherwise 0.8–1.8 eV too wide. In one more, nearly gapless in r²SCAN, both were far too narrow. VASP calculates every self-energy. Our own scripts extrapolate its results in mesh and basis, carry the basis's effect from state to state by a fit, interpolate between k-points, and add spin–orbit shifts from r²SCAN+U, or else PBEsol+U.", "caveats": ["In our tests from r²SCAN on three crystals with straight Ni–O–Ni or Ni–F–Ni links, finding the basis's effect with parallel spins left the gap 0.2 to 0.35 eV too narrow.", "In tests on several magnets, a second GW code with other pseudopotentials gave gaps up to 0.6 eV wider or narrower, which the stated numerical error doesn't cover."]}, "notes": ["G₀W₀ from r²SCAN, by VASP, on its structure and magnetic order from r²SCAN+U, with the screening's full dependence on frequency and without spin–orbit coupling or phonons. The d orbitals of Ni are filled as in the ground state, but neither r²SCAN nor G₀W₀ has a U.", "In our tests from r²SCAN on three crystals with straight Ni–O–Ni or Ni–F–Ni links, finding the basis's effect with parallel spins left the gap 0.2 to 0.35 eV too narrow."], "caution": "Some of these results are doubtful; see the notes after them.", "structure": {"cell": {"a": 4.73, "c": 9.114}, "sites": [["Ni", "2a", 0, 0, 0], ["Ta", "4e", 0, 0, 0.3314], ["O", "4f", 0.31, 0.31, 0], ["O", "8j", 0.2971, 0.2971, 0.3255]], "relaxed_in": "r²SCAN+U (U = 2.4 eV on Ni)", "starting_structure": "a measured one from the Crystallography Open Database"}, "values": {"band_gap_by_G₀W₀_from_r²SCAN_in_eV": 3.96, "least_direct_gap_within_one_spin_by_G₀W₀_from_r²SCAN_in_eV": 3.97, "splitting_of_the_conduction_edge_between_the_spins_by_G₀W₀_from_r²SCAN_in_eV": 0, "splitting_of_the_valence_edge_between_the_spins_by_G₀W₀_from_r²SCAN_in_eV": 0, "edges_in_opposite_spins_by_G₀W₀_from_r²SCAN": false, "band_gap_of_the_r²SCAN_run_from_which_G₀W₀_starts_in_eV": 2.79, "margin_from_the_conduction_edge_up_to_the_lowest_empty_d_level_by_G₀W₀_from_r²SCAN_in_eV": 0, "band_gap_by_G₀W₀_from_r²SCAN_with_spin–orbit_coupling_in_eV": 3.9, "splitting_of_the_conduction_edge_between_the_spins_by_G₀W₀_from_r²SCAN_with_spin–orbit_coupling_in_eV": 0, "margin_from_the_conduction_edge_up_to_the_lowest_empty_d_level_by_G₀W₀_from_r²SCAN_with_spin–orbit_coupling_in_eV": 0}, "notes_on_the_results": {"notes": ["Band gap by G₀W₀: 3.96 eV, direct. That is in the zone of the magnetic cell, which is twice as large as the crystal's primitive cell and folds its bands. Other k-points, in another valley or along a flat band, lie so near an edge in energy that whether the gap is direct is too close to tell.", "By their charge within the atoms' spheres, at the nearest k-points that were calculated, the states at the top are 69% Ni d and 21% O p, and those at the bottom 50% Ta d and 30% Ni d. In these runs r²SCAN's own gap is 2.79 eV, and these two states lie 2.94 eV apart in it. The electrons' permittivity ε∞, in the RPA on r²SCAN's orbitals, is 5.2 on the finest mesh. The quasiparticles' weights Z are 0.68 at the top and 0.75 at the bottom.", "Convergence: meshes of 8 and 12 k-points, with the screening and the empty bands cut off at 100 eV, put the two edge states 4.25 eV apart. Extrapolating the mesh changes that by +0.01 eV, and extrapolating the basis by −0.30 eV. These steps are numerical, and only their sum is G₀W₀'s gap. The basis's effect was found on a coarse mesh, in the chemical cell with parallel spins, with cutoffs of up to 390 eV, and carried to these states by a fit on their orbitals. The gap's numerical error is about ±0.21 eV, mostly from the basis.", "With spin–orbit coupling and the spins along c, the gap is 3.90 eV. The shifts are those of like states in self-consistent r²SCAN+U, at the edges' k-points and others near them in energy. That run has a U of 4 eV, starts from the collinear filling of the d orbitals, and tries no other."], "on_the_method": {"caveats": ["Its least direct gap is in the zone of its magnetic cell, which is larger than the crystal's primitive cell and folds its bands, so an indirect gap can appear direct.", "The gap's numerical error is about ±0.21 eV, mostly from the basis."], "uncertainty_of_the_calculation": {"band gap": "0.21 eV"}}}, "run_times": {"this_calculation": ["Our DFT code, r²SCAN+U single point with band energies (36 atoms, 96 k-points, bands at 3 k-points, spin-polarised): 33 s on 16 vCPUs (AMD EPYC)."]}}